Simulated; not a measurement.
{"formula": "BaZnO2", "space_group": "Pna2_1", "property": "lattice thermal conductivity", "of": {"temperature_K": 300}, "method": {"name": "harmonic phonons by finite displacements in r²SCAN", "program": "Our DFT code for the forces and phonopy 4.13 for the interpolation, with our own scripts for the force constants and sums", "known_error": "In our tests of r²SCAN, 11 of 136 crystals with a measured structure had an imaginary mode, and in 7 crystals whose lowest mode was at 20i to 73i cm⁻¹, VASP's lay within 9 cm⁻¹ of it."}, "notes": ["The remaining notes are on the crystal's structure and ground state.", "The gap in r²SCAN is typically 20 to 30% too narrow, by our tests."], "caution": "Some of these results are doubtful; see the notes after them.", "values": {"conductivity_W_per_m_K": null}, "structure": {"cell": {"a": 6.34, "b": 7.34, "c": 5.863}, "sites": [["Ba", "4a", 0.1419, 0.1114, 0], ["Zn", "4a", 0.0762, 0.633, 0.0057], ["O", "4a", 0.0027, 0.4168, 0.8245], ["O", "4a", 0.1166, 0.1587, 0.4446]], "relaxed_in": "r²SCAN", "starting_structure": "a calculated one from the Alexandria database"}, "ground_state": {"method": "r²SCAN", "program": "our DFT code", "energy_above_hull_meV_per_atom": 79, "magnetic_order": "none"}, "notes_on_the_results": {"notes": ["No conductivity was calculated, since the Boltzmann equation needs every phonon to be real.", "There are imaginary modes at 2 of the 8 wavevectors that were calculated. The lowest calculated mode is 15i cm⁻¹ at Γ. It has 68% of its kinetic energy on Ba, 17% on Zn and 15% on O. O moves furthest. So the crystal would probably distort at 0 K, unless zero-point motion prevents it. Heat can make such a structure stable, which harmonic phonons can't show.", "The remaining notes are on the crystal's structure and ground state.", "The crystal lies 79 meV per atom above another structure of this formula, a measured one (COD 1540010) in space group P3_121."]}, "run_times": {"this_property": ["Our DFT code, r²SCAN single point, 25 runs (16 atoms, 64 k-points): 23 to 61 s each on 4 vCPUs, summing to 12 min.", "Our DFT code, r²SCAN single point, 85 runs (32 atoms, 32 k-points): 9 to 21 s each on 16 vCPUs (AMD EPYC), summing to 23 min.", "Our DFT code, r²SCAN DFPT permittivity and Born charges with their ground state (16 atoms, 72 k-points, further k-points of its own for the field's response): 20 s on 16 vCPUs (AMD EPYC).", "phonopy, phonon spectrum and thermal properties from given force constants (16 atoms): 3 s on 4 vCPUs (AMD EPYC).", "phonopy, phonon density of states from given force constants (16 atoms): 2 s on 4 vCPUs (AMD EPYC).", "Together these used 7.2 vCPU-hours."]}}